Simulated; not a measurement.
{"series": "A free film of Hf0.5Zr0.5O2 with faces that come from the fluorite cube's {110}, 10 layers of cations thick, at its crystal's own lattice, bare", "what_changes": "the phase and its face", "about": "These values are gathered from the members' own records, and the series may have further members that aren't given here. A pair of members is compared in the methods that have both. The methods disagree on it if two put it in opposite orders, each by more than any stated margin, and it's otherwise too close to tell if one is within that margin. Signs are counted likewise. A percentage is null where the mean size is within the margin. Agreement between methods doesn't show that they're right.", "quantities": [{"quantity": "the mean surface energy of its two faces, in J/m²", "methods_and_checks": ["Single points, in VASP unless another code is named, on r²SCAN+rVV10 structures that the learned potential PET-MAD searched, at 0 K with static nuclei. One-shot HSE06 is HSE06's energy and levels on r²SCAN+rVV10's orbitals, without self-consistency. r²SCAN+rVV10's bare surface energies, as means over Wulff shapes, against 17 measured on oxides, nearly all by calorimetry on powders: 28% off on average (our mark is 25%), and 7 are too large in size; the changes between them are 79% off (mark 50%), and 37 of 49 go the right way. This missed our marks. The measurements disagree too: monoclinic ZrO2 has 3.45 J/m² by its heat of solution (Radha et al., 2009), and 1.93 by that of adsorbing water (Drazin and Castro, 2015). r²SCAN+rVV10's shifts of the outer atoms, against 18 from diffraction on TiO2, Al2O3, MgO and ZnO: 64% off on average (our mark is 40%), and 12 are too large in size; 16 of 18 have the right sign. This missed our marks. A search with twice the effort, from another seed, found a lower form, by over 0.02 J/m², in 0 of 40 bare films that keep their phase. The largest gain was 0.00 J/m², or 0% of their mean surface energy. The records give the forms so found, but a film with no such start may have missed as much."], "members": [{"member": "monoclinic (P2₁/c), (-101)", "r²SCAN+rVV10": 1.746, "r²SCAN": 1.524, "PBEsol": 1.417, "LDA": 1.628, "one-shot HSE06": 1.403}, {"member": "monoclinic (P2₁/c), (011)", "r²SCAN+rVV10": 1.89, "r²SCAN": 1.667, "PBEsol": 1.56, "LDA": 1.76, "one-shot HSE06": 1.548}, {"member": "monoclinic (P2₁/c), (110)", "r²SCAN+rVV10": 1.808, "r²SCAN": 1.579, "PBEsol": 1.453, "LDA": 1.64, "one-shot HSE06": 1.446}, {"member": "polar orthorhombic (Pca2₁), (011)", "note": "A film that we count as having left this phase is 0.47 J/m² lower in r²SCAN+rVV10. Its faces have over 11 μC/cm² of uncancelled charge. Any faces with which it leaves its phase are passed over, so its faces needn't be those that it has at other thicknesses."}, {"member": "polar orthorhombic (Pca2₁), (101)", "note": "A film that we count as having left this phase is 0.26 J/m² lower in r²SCAN+rVV10. Its faces have over 11 μC/cm² of uncancelled charge. Any faces with which it leaves its phase are passed over, so its faces needn't be those that it has at other thicknesses."}, {"member": "polar orthorhombic (Pca2₁), (110)", "r²SCAN+rVV10": 1.966, "r²SCAN": 1.726, "PBEsol": 1.594, "LDA": 1.786, "one-shot HSE06": 1.595}, {"member": "tetragonal (P4₂/nmc), (100)", "note": "A film that we count as having left this phase is 0.26 J/m² lower in r²SCAN+rVV10. Any faces with which it leaves its phase are passed over, so its faces needn't be those that it has at other thicknesses.", "r²SCAN+rVV10": 1.903, "r²SCAN": 1.646, "PBEsol": 1.554, "LDA": 1.829, "one-shot HSE06": 1.539}, {"member": "tetragonal (P4₂/nmc), (112)", "note": "A film that we count as having left this phase is 0.21 J/m² lower in r²SCAN+rVV10. Any faces with which it leaves its phase are passed over, so its faces needn't be those that it has at other thicknesses.", "r²SCAN+rVV10": 1.936, "r²SCAN": 1.663, "PBEsol": 1.576, "LDA": 1.856, "one-shot HSE06": 1.521}], "agreement": {"margin": 0.02, "all methods": {"on_each_member's_sign": {"agree": 6, "disagree": 0}, "on_each_pair's_order": {"agree": 9, "disagree": 4, "too_close_to_tell": 2}}, "r²SCAN against r²SCAN+rVV10": {"on_each_member's_sign": {"agree": 6, "disagree": 0}, "on_each_pair's_order": {"agree": 12, "disagree": 0, "too_close_to_tell": 3}, "mean_difference": -0.241, "mean_absolute_difference_as_percent_of_the_mean_size": 12.8, "mean_absolute_difference_in_changes_between_members_as_percent_of_their_mean_size": 24.6}, "PBEsol against r²SCAN+rVV10": {"on_each_member's_sign": {"agree": 6, "disagree": 0}, "on_each_pair's_order": {"agree": 12, "disagree": 0, "too_close_to_tell": 3}, "mean_difference": -0.349, "mean_absolute_difference_as_percent_of_the_mean_size": 18.6, "mean_absolute_difference_in_changes_between_members_as_percent_of_their_mean_size": 20.8}, "LDA against r²SCAN+rVV10": {"on_each_member's_sign": {"agree": 6, "disagree": 0}, "on_each_pair's_order": {"agree": 11, "disagree": 2, "too_close_to_tell": 2}, "mean_difference": -0.125, "mean_absolute_difference_as_percent_of_the_mean_size": 6.7, "mean_absolute_difference_in_changes_between_members_as_percent_of_their_mean_size": 53.8}, "one-shot HSE06 against r²SCAN+rVV10": {"on_each_member's_sign": {"agree": 6, "disagree": 0}, "on_each_pair's_order": {"agree": 12, "disagree": 1, "too_close_to_tell": 2}, "mean_difference": -0.366, "mean_absolute_difference_as_percent_of_the_mean_size": 19.5, "mean_absolute_difference_in_changes_between_members_as_percent_of_their_mean_size": 30.1}}}, {"quantity": "the film's energy over the compound's usual crystal, in meV per cation", "methods_and_checks": ["Single points, in VASP unless another code is named, on r²SCAN+rVV10 structures that the learned potential PET-MAD searched, at 0 K with static nuclei. One-shot HSE06 is HSE06's energy and levels on r²SCAN+rVV10's orbitals, without self-consistency. r²SCAN+rVV10's bare surface energies, as means over Wulff shapes, against 17 measured on oxides, nearly all by calorimetry on powders: 28% off on average (our mark is 25%), and 7 are too large in size; the changes between them are 79% off (mark 50%), and 37 of 49 go the right way. This missed our marks. The measurements disagree too: monoclinic ZrO2 has 3.45 J/m² by its heat of solution (Radha et al., 2009), and 1.93 by that of adsorbing water (Drazin and Castro, 2015). r²SCAN+rVV10's shifts of the outer atoms, against 18 from diffraction on TiO2, Al2O3, MgO and ZnO: 64% off on average (our mark is 40%), and 12 are too large in size; 16 of 18 have the right sign. This missed our marks. A search with twice the effort, from another seed, found a lower form, by over 0.02 J/m², in 0 of 40 bare films that keep their phase. The largest gain was 0.00 J/m², or 0% of their mean surface energy. The records give the forms so found, but a film with no such start may have missed as much."], "members": [{"member": "monoclinic (P2₁/c), (-101)", "r²SCAN+rVV10": 381.8, "r²SCAN": 333.4, "PBEsol": 309.8, "LDA": 356.0, "one-shot HSE06": 306.7}, {"member": "monoclinic (P2₁/c), (011)", "r²SCAN+rVV10": 443.4, "r²SCAN": 391.1, "PBEsol": 366.0, "LDA": 412.8, "one-shot HSE06": 363.2}, {"member": "monoclinic (P2₁/c), (110)", "r²SCAN+rVV10": 431.5, "r²SCAN": 376.8, "PBEsol": 346.5, "LDA": 391.3, "one-shot HSE06": 344.8}, {"member": "polar orthorhombic (Pca2₁), (011)", "note": "A film that we count as having left this phase is 0.47 J/m² lower in r²SCAN+rVV10. Its faces have over 11 μC/cm² of uncancelled charge. Any faces with which it leaves its phase are passed over, so its faces needn't be those that it has at other thicknesses.", "r²SCAN+rVV10": 557.5, "r²SCAN": 512.0, "PBEsol": 486.1, "LDA": 532.3, "one-shot HSE06": 488.8}, {"member": "polar orthorhombic (Pca2₁), (101)", "note": "A film that we count as having left this phase is 0.26 J/m² lower in r²SCAN+rVV10. Its faces have over 11 μC/cm² of uncancelled charge. Any faces with which it leaves its phase are passed over, so its faces needn't be those that it has at other thicknesses.", "r²SCAN+rVV10": 559.6, "r²SCAN": 515.3, "PBEsol": 489.1, "LDA": 529.7, "one-shot HSE06": 491.4}, {"member": "polar orthorhombic (Pca2₁), (110)", "r²SCAN+rVV10": 491.2, "r²SCAN": 451.8, "PBEsol": 422.0, "LDA": 454.4, "one-shot HSE06": 433.3}, {"member": "tetragonal (P4₂/nmc), (100)", "note": "A film that we count as having left this phase is 0.26 J/m² lower in r²SCAN+rVV10. Any faces with which it leaves its phase are passed over, so its faces needn't be those that it has at other thicknesses.", "r²SCAN+rVV10": 535.1, "r²SCAN": 494.7, "PBEsol": 466.4, "LDA": 507.9, "one-shot HSE06": 481.8}, {"member": "tetragonal (P4₂/nmc), (112)", "note": "A film that we count as having left this phase is 0.21 J/m² lower in r²SCAN+rVV10. Any faces with which it leaves its phase are passed over, so its faces needn't be those that it has at other thicknesses.", "r²SCAN+rVV10": 537.9, "r²SCAN": 494.8, "PBEsol": 467.2, "LDA": 509.3, "one-shot HSE06": 474.1}], "agreement": {"margin": 3.0, "all methods": {"on_each_member's_sign": {"agree": 8, "disagree": 0}, "on_each_pair's_order": {"agree": 26, "disagree": 0, "too_close_to_tell": 2}}, "r²SCAN against r²SCAN+rVV10": {"on_each_member's_sign": {"agree": 8, "disagree": 0}, "on_each_pair's_order": {"agree": 26, "disagree": 0, "too_close_to_tell": 2}, "mean_difference": -46.0, "mean_absolute_difference_as_percent_of_the_mean_size": 9.3, "mean_absolute_difference_in_changes_between_members_as_percent_of_their_mean_size": 8.3}, "PBEsol against r²SCAN+rVV10": {"on_each_member's_sign": {"agree": 8, "disagree": 0}, "on_each_pair's_order": {"agree": 26, "disagree": 0, "too_close_to_tell": 2}, "mean_difference": -73.1, "mean_absolute_difference_as_percent_of_the_mean_size": 14.9, "mean_absolute_difference_in_changes_between_members_as_percent_of_their_mean_size": 7.3}, "LDA against r²SCAN+rVV10": {"on_each_member's_sign": {"agree": 8, "disagree": 0}, "on_each_pair's_order": {"agree": 26, "disagree": 0, "too_close_to_tell": 2}, "mean_difference": -30.5, "mean_absolute_difference_as_percent_of_the_mean_size": 6.2, "mean_absolute_difference_in_changes_between_members_as_percent_of_their_mean_size": 7.8}, "one-shot HSE06 against r²SCAN+rVV10": {"on_each_member's_sign": {"agree": 8, "disagree": 0}, "on_each_pair's_order": {"agree": 26, "disagree": 0, "too_close_to_tell": 2}, "mean_difference": -69.2, "mean_absolute_difference_as_percent_of_the_mean_size": 14.1, "mean_absolute_difference_in_changes_between_members_as_percent_of_their_mean_size": 17.2}}}, {"quantity": "the film's gap, in eV", "methods_and_checks": ["Single points, in VASP unless another code is named, on r²SCAN+rVV10 structures that the learned potential PET-MAD searched, at 0 K with static nuclei. One-shot HSE06 is HSE06's energy and levels on r²SCAN+rVV10's orbitals, without self-consistency. The crystals' ionisation energies in HSE06, one-shot or self-consistent, against 9 from photoemission on oxides and GaN: 7% off on average (our mark is 10%), and 3 are too large in size; the changes between them are 71% off (mark 50%), and 24 of 27 go the right way. This missed our marks. A search with twice the effort, from another seed, found a lower form, by over 0.02 J/m², in 0 of 40 bare films that keep their phase. The largest gain was 0.00 J/m², or 0% of their mean surface energy. The records give the forms so found, but a film with no such start may have missed as much. One-shot gaps are wider than self-consistent ones by 10% in TiO2, 32% in CeO2, and within 5% of them in our other compounds that had both."], "members": [{"member": "monoclinic (P2₁/c), (-101)", "r²SCAN+rVV10": 4.36, "one-shot HSE06": 5.59}, {"member": "monoclinic (P2₁/c), (011)", "r²SCAN+rVV10": 4.2, "one-shot HSE06": 5.39}, {"member": "monoclinic (P2₁/c), (110)", "r²SCAN+rVV10": 4.09, "one-shot HSE06": 5.2}, {"member": "polar orthorhombic (Pca2₁), (011)", "note": "A film that we count as having left this phase is 0.47 J/m² lower in r²SCAN+rVV10. Its faces have over 11 μC/cm² of uncancelled charge. Any faces with which it leaves its phase are passed over, so its faces needn't be those that it has at other thicknesses.", "r²SCAN+rVV10": 2.13, "one-shot HSE06": 3.31}, {"member": "polar orthorhombic (Pca2₁), (101)", "note": "A film that we count as having left this phase is 0.26 J/m² lower in r²SCAN+rVV10. Its faces have over 11 μC/cm² of uncancelled charge. Any faces with which it leaves its phase are passed over, so its faces needn't be those that it has at other thicknesses.", "r²SCAN+rVV10": 2.11, "one-shot HSE06": 3.26}, {"member": "polar orthorhombic (Pca2₁), (110)", "r²SCAN+rVV10": 4.01, "one-shot HSE06": 5.21}, {"member": "tetragonal (P4₂/nmc), (100)", "note": "A film that we count as having left this phase is 0.26 J/m² lower in r²SCAN+rVV10. Any faces with which it leaves its phase are passed over, so its faces needn't be those that it has at other thicknesses.", "r²SCAN+rVV10": 3.69, "one-shot HSE06": 4.92}, {"member": "tetragonal (P4₂/nmc), (112)", "note": "A film that we count as having left this phase is 0.21 J/m² lower in r²SCAN+rVV10. Any faces with which it leaves its phase are passed over, so its faces needn't be those that it has at other thicknesses.", "r²SCAN+rVV10": 4.11, "one-shot HSE06": 5.32}], "agreement": {"margin": 0.05, "one-shot HSE06 against r²SCAN+rVV10": {"on_each_member's_sign": {"agree": 8, "disagree": 0}, "on_each_pair's_order": {"agree": 25, "disagree": 0, "too_close_to_tell": 3}, "mean_difference": 1.19, "mean_absolute_difference_as_percent_of_the_mean_size": 33.1, "mean_absolute_difference_in_changes_between_members_as_percent_of_their_mean_size": 4.9}}}, {"quantity": "the crystal's ionisation energy through the film's faces, as their mean, in eV", "methods_and_checks": ["Single points, in VASP unless another code is named, on r²SCAN+rVV10 structures that the learned potential PET-MAD searched, at 0 K with static nuclei. One-shot HSE06 is HSE06's energy and levels on r²SCAN+rVV10's orbitals, without self-consistency. The crystals' ionisation energies in HSE06, one-shot or self-consistent, against 9 from photoemission on oxides and GaN: 7% off on average (our mark is 10%), and 3 are too large in size; the changes between them are 71% off (mark 50%), and 24 of 27 go the right way. This missed our marks. A search with twice the effort, from another seed, found a lower form, by over 0.02 J/m², in 0 of 40 bare films that keep their phase. The largest gain was 0.00 J/m², or 0% of their mean surface energy. The records give the forms so found, but a film with no such start may have missed as much. One-shot gaps are wider than self-consistent ones by 10% in TiO2, 32% in CeO2, and within 5% of them in our other compounds that had both."], "members": [{"member": "monoclinic (P2₁/c), (-101)", "r²SCAN+rVV10": 6.89, "one-shot HSE06": 7.62}, {"member": "monoclinic (P2₁/c), (011)", "r²SCAN+rVV10": 6.32, "one-shot HSE06": 7.05}, {"member": "monoclinic (P2₁/c), (110)", "r²SCAN+rVV10": 6.15, "one-shot HSE06": 6.88}, {"member": "polar orthorhombic (Pca2₁), (011)", "note": "A film that we count as having left this phase is 0.47 J/m² lower in r²SCAN+rVV10. Its faces have over 11 μC/cm² of uncancelled charge. Any faces with which it leaves its phase are passed over, so its faces needn't be those that it has at other thicknesses."}, {"member": "polar orthorhombic (Pca2₁), (101)", "note": "A film that we count as having left this phase is 0.26 J/m² lower in r²SCAN+rVV10. Its faces have over 11 μC/cm² of uncancelled charge. Any faces with which it leaves its phase are passed over, so its faces needn't be those that it has at other thicknesses."}, {"member": "polar orthorhombic (Pca2₁), (110)", "r²SCAN+rVV10": 6.16, "one-shot HSE06": 6.91}, {"member": "tetragonal (P4₂/nmc), (100)", "note": "A film that we count as having left this phase is 0.26 J/m² lower in r²SCAN+rVV10. Any faces with which it leaves its phase are passed over, so its faces needn't be those that it has at other thicknesses.", "r²SCAN+rVV10": 7.1, "one-shot HSE06": 7.8}, {"member": "tetragonal (P4₂/nmc), (112)", "note": "A film that we count as having left this phase is 0.21 J/m² lower in r²SCAN+rVV10. Any faces with which it leaves its phase are passed over, so its faces needn't be those that it has at other thicknesses.", "r²SCAN+rVV10": 7.21, "one-shot HSE06": 7.91}], "agreement": {"margin": 0.05, "one-shot HSE06 against r²SCAN+rVV10": {"on_each_member's_sign": {"agree": 6, "disagree": 0}, "on_each_pair's_order": {"agree": 14, "disagree": 0, "too_close_to_tell": 1}, "mean_difference": 0.723, "mean_absolute_difference_as_percent_of_the_mean_size": 10.9, "mean_absolute_difference_in_changes_between_members_as_percent_of_their_mean_size": 3.9}}}, {"quantity": "the mean surface stress, in N/m", "methods_and_checks": ["Single points, in VASP unless another code is named, on r²SCAN+rVV10 structures that the learned potential PET-MAD searched, at 0 K with static nuclei. One-shot HSE06 is HSE06's energy and levels on r²SCAN+rVV10's orbitals, without self-consistency. It hasn't been checked against measurements. A search with twice the effort, from another seed, found a lower form, by over 0.02 J/m², in 0 of 40 bare films that keep their phase. The largest gain was 0.00 J/m², or 0% of their mean surface energy. The records give the forms so found, but a film with no such start may have missed as much."], "members": [{"member": "monoclinic (P2₁/c), (-101)", "r²SCAN+rVV10": 1.26}, {"member": "monoclinic (P2₁/c), (011)", "r²SCAN+rVV10": 0.3}, {"member": "monoclinic (P2₁/c), (110)", "r²SCAN+rVV10": -0.5}, {"member": "polar orthorhombic (Pca2₁), (011)", "note": "A film that we count as having left this phase is 0.47 J/m² lower in r²SCAN+rVV10. Its faces have over 11 μC/cm² of uncancelled charge. Any faces with which it leaves its phase are passed over, so its faces needn't be those that it has at other thicknesses."}, {"member": "polar orthorhombic (Pca2₁), (101)", "note": "A film that we count as having left this phase is 0.26 J/m² lower in r²SCAN+rVV10. Its faces have over 11 μC/cm² of uncancelled charge. Any faces with which it leaves its phase are passed over, so its faces needn't be those that it has at other thicknesses."}, {"member": "polar orthorhombic (Pca2₁), (110)", "r²SCAN+rVV10": -0.91}, {"member": "tetragonal (P4₂/nmc), (100)", "note": "A film that we count as having left this phase is 0.26 J/m² lower in r²SCAN+rVV10. Any faces with which it leaves its phase are passed over, so its faces needn't be those that it has at other thicknesses.", "r²SCAN+rVV10": 5.28}, {"member": "tetragonal (P4₂/nmc), (112)", "note": "A film that we count as having left this phase is 0.21 J/m² lower in r²SCAN+rVV10. Any faces with which it leaves its phase are passed over, so its faces needn't be those that it has at other thicknesses.", "r²SCAN+rVV10": 0.72}]}, {"quantity": "the vacuum's level beside the polarisation's negative face, over that beside its positive one, in eV", "methods_and_checks": ["Single points, in VASP unless another code is named, on r²SCAN+rVV10 structures that the learned potential PET-MAD searched, at 0 K with static nuclei. One-shot HSE06 is HSE06's energy and levels on r²SCAN+rVV10's orbitals, without self-consistency. It hasn't been checked against measurements. A search with twice the effort, from another seed, found a lower form, by over 0.02 J/m², in 0 of 40 bare films that keep their phase. The largest gain was 0.00 J/m², or 0% of their mean surface energy. The records give the forms so found, but a film with no such start may have missed as much."], "members": [{"member": "polar orthorhombic (Pca2₁), (011)", "note": "A film that we count as having left this phase is 0.47 J/m² lower in r²SCAN+rVV10. Its faces have over 11 μC/cm² of uncancelled charge. Any faces with which it leaves its phase are passed over, so its faces needn't be those that it has at other thicknesses.", "r²SCAN+rVV10": 2.46, "r²SCAN": 2.46, "PBEsol": 2.22, "LDA": 2.22}, {"member": "polar orthorhombic (Pca2₁), (101)", "note": "A film that we count as having left this phase is 0.26 J/m² lower in r²SCAN+rVV10. Its faces have over 11 μC/cm² of uncancelled charge. Any faces with which it leaves its phase are passed over, so its faces needn't be those that it has at other thicknesses.", "r²SCAN+rVV10": 2.77, "r²SCAN": 2.77, "PBEsol": 2.54, "LDA": 2.54}], "agreement": {"margin": 0.05, "all methods": {"on_each_member's_sign": {"agree": 2, "disagree": 0}, "on_each_pair's_order": {"agree": 1, "disagree": 0}}, "r²SCAN against r²SCAN+rVV10": {"on_each_member's_sign": {"agree": 2, "disagree": 0}, "on_each_pair's_order": {"agree": 1, "disagree": 0}, "mean_difference": 0.0, "mean_absolute_difference_as_percent_of_the_mean_size": 0.0, "mean_absolute_difference_in_changes_between_members_as_percent_of_their_mean_size": 0.0}, "PBEsol against r²SCAN+rVV10": {"on_each_member's_sign": {"agree": 2, "disagree": 0}, "on_each_pair's_order": {"agree": 1, "disagree": 0}, "mean_difference": -0.235, "mean_absolute_difference_as_percent_of_the_mean_size": 9.0, "mean_absolute_difference_in_changes_between_members_as_percent_of_their_mean_size": 3.2}, "LDA against r²SCAN+rVV10": {"on_each_member's_sign": {"agree": 2, "disagree": 0}, "on_each_pair's_order": {"agree": 1, "disagree": 0}, "mean_difference": -0.235, "mean_absolute_difference_as_percent_of_the_mean_size": 9.0, "mean_absolute_difference_in_changes_between_members_as_percent_of_their_mean_size": 3.2}}}, {"quantity": "the polar shift in the film's middle, as a percentage of the crystal's", "methods_and_checks": ["Single points, in VASP unless another code is named, on r²SCAN+rVV10 structures that the learned potential PET-MAD searched, at 0 K with static nuclei. One-shot HSE06 is HSE06's energy and levels on r²SCAN+rVV10's orbitals, without self-consistency. It hasn't been checked against measurements. A search with twice the effort, from another seed, found a lower form, by over 0.02 J/m², in 0 of 40 bare films that keep their phase. The largest gain was 0.00 J/m², or 0% of their mean surface energy. The records give the forms so found, but a film with no such start may have missed as much."], "members": [{"member": "polar orthorhombic (Pca2₁), (011)", "note": "A film that we count as having left this phase is 0.47 J/m² lower in r²SCAN+rVV10. Its faces have over 11 μC/cm² of uncancelled charge. Any faces with which it leaves its phase are passed over, so its faces needn't be those that it has at other thicknesses.", "r²SCAN+rVV10": 63.0}, {"member": "polar orthorhombic (Pca2₁), (101)", "note": "A film that we count as having left this phase is 0.26 J/m² lower in r²SCAN+rVV10. Its faces have over 11 μC/cm² of uncancelled charge. Any faces with which it leaves its phase are passed over, so its faces needn't be those that it has at other thicknesses.", "r²SCAN+rVV10": 60.0}, {"member": "polar orthorhombic (Pca2₁), (110)", "r²SCAN+rVV10": 100.0}]}]}